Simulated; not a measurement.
{"formula": "Hf", "space_group": "P6/mmm", "property": "surface energy and work function", "of": {"face": "(0 0 0 1)", "terminations": ["Hf, with 2 Hf at 1.54 Å beneath it as cut", "2 Hf, with Hf at 1.54 Å beneath it as cut"]}, "method": {"name": "r²SCAN on a slab", "program": "dft", "known_error": "In our r²SCAN tests, work functions were 0.2 eV too low on average and up to 0.7 (37 faces of 16 crystals), and five elements' mean surface energies within 21% of measurement; compounds' are untested."}, "notes": ["The surface stress is rough: in our test on one face of a metal, it went from 0.8 to 1.9 N/m with the mesh and the thickness.", "The cut breaks 42.0 Hf–Hf (3.09 to 3.26 Å) bonds per nm², for the two new faces together.", "The slab's two sides differ, so its energy and stress are their means, and any pair of numbers is in the order of the terminations.", "The slab is bare and stoichiometric. A learned potential (PET-OMat) chose its cut and starting positions, from which r²SCAN relaxed it, with its middle held. A reconstruction may have been missed, and no other thickness was tried.", "The values leave out spin–orbit coupling."], "structure": {"cell": {"a": 4.974, "c": 3.089}, "sites": [["Hf", "1a", 0, 0, 0], ["Hf", "2d", "1/3", "2/3", 0.5]], "relaxed_in": "r²SCAN", "starting_structure": "a calculated one from the Open Quantum Materials Database", "slab": {"atoms": 15, "thickness_A": 15.4, "surface_cell": {"a": 4.97, "b": 4.97, "gamma": 120.0}}}, "values": {"mean_surface_energy_J_per_m2": 2.21, "work_function_eV": [3.26, 3.35], "mean_tensile_surface_stress_averaged_over_directions_N_per_m": 1.5, "outer_atoms_move_out_from_slab_middle_A": [{"Hf": -0.17}, {"Hf": -0.16}]}, "measured": ["Measured on Hf (P63/mmc): work function 3.53 eV (Richardson plot, bulk metal, thermionic emission).", "Measured on Hf (P63/mmc): work function 3.65 eV.", "Measured on Hf (P63/mmc): work function 3.62 eV.", "Measured on Hf (P63/mmc): work function 3.53 eV (thermal work function, thermionic).", "Measured on Hf (hcp, P63/mmc): work function 3.9 eV (photoemission)."], "ground_state": {"method": "r²SCAN", "program": "dft", "energy_above_hull_meV_per_atom": 34, "magnetic_order": "none"}, "notes_on_the_results": {"notes": ["Another cut of this face gives 2.24 J/m².", "The remaining notes are on the crystal's structure and ground state.", "Another structure of this formula, a measured one (COD 1539076) in space group P6_3/mmc, lies 34 meV per atom below the crystal."]}, "run_times": {"this_property": ["The learned potential PET-OMat, first guess at the structure, which DFT may not use (3 atoms): 7 s on 4 vCPUs (Intel Xeon).", "The learned potential PET-OMat, screening and relaxations of candidate slabs, 4 runs (at most 112 atoms): from 23 s (1 face) to 1.9 min (11 faces) on 16 vCPUs, summing to 3.2 min.", "r²SCAN relaxation in a fixed cell, 4 runs (cell with vacuum): from 17 s (15 atoms, 64 k-points, 6 steps) to 2.1 min (30 atoms, 40 k-points, 6 steps) on 16 vCPUs (AMD EPYC), summing to 3.5 min.", "r²SCAN single point, 4 runs: from 15 s (6 atoms, 1,617 k-points) to 76 s (30 atoms, 77 k-points, cell with vacuum) on 16 vCPUs (AMD EPYC), summing to 2.5 min.", "r²SCAN single point, 4 runs: from 16 s (3 atoms, 2,541 k-points) to 53 s (15 atoms, 121 k-points, cell with vacuum) on 4 vCPUs (AMD EPYC), summing to 2.3 min.", "Together these used 2.6 vCPU-hours.", "These runs were for 4 cuts of its faces together."]}}